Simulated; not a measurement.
{"formula": "Zn2Ga2O5", "space_group": "R3m", "property": "band gap under pressure", "method": {"name": "r²SCAN, from cells of slightly less and more volume with the shape and atoms relaxed, at 0 K", "program": "dft", "known_error": "In our tests of r²SCAN on nine mostly stiff crystals without moments, the gap's dE/d ln V was on average 1.0 eV from the measured one and its dE/dP 7 meV per GPa, though a soft crystal's error per GPa can be many times that."}, "notes": ["The remaining notes are on the crystal's structure and ground state.", "The gap of an oxide of Zn, Cd, In or tetravalent Sn in r²SCAN is often half the real one."], "values": {"gap_slope_with_pressure_meV_per_GPa": 22.0, "gap_slope_with_log_volume_eV": -4.06, "least_direct_gap_slope_with_log_volume_eV": -4.06, "hydrostatic_bulk_modulus_GPa": 184}, "structure": {"cell": {"a": 3.176, "c": 33.635}, "sites": [["Zn", "3a", 0, 0, 0], ["Zn", "3a", 0, 0, 0.1598], ["Ga", "3a", 0, 0, 0.4133], ["Ga", "3a", 0, 0, 0.5798], ["O", "3a", 0, 0, 0.08], ["O", "3a", 0, 0, 0.2183], ["O", "3a", 0, 0, 0.3538], ["O", "3a", 0, 0, 0.4728], ["O", "3a", 0, 0, 0.9415]], "relaxed_in": "r²SCAN", "starting_structure": "a calculated one from the Alexandria database"}, "ground_state": {"method": "r²SCAN", "program": "dft", "energy_above_hull_meV_per_atom": 89, "band_gap_eV": 1.73, "magnetic_order": "none"}, "notes_on_the_results": {"notes": ["With 2% less and more volume (steps of 0.02 in ln V), and the shape and atoms relaxed, the pressure changes by +3.85 and −3.52 GPa, which is a bulk modulus of 184 GPa. Each 1% of volume changes a by 0.33% and c by 0.34%.", "The r²SCAN gap changes by +82 meV when squeezed and by −80 meV when stretched, so dE/d ln V is −4.06 eV and dE/dP is 22.0 meV per GPa.", "The gap stays direct, so the least direct gap has nearly the same slope."]}, "run_times": {"this_property": ["r²SCAN relaxation in a fixed cell, 5 runs (9 atoms, 432 k-points): from 7 s (1 step) to 11 s (2 steps) on 16 vCPUs (AMD EPYC), summing to 44 s.", "r²SCAN single point with band energies, 3 runs (9 atoms, 98 k-points): from 11 s (bands at 28 k-points) to 12 s (bands at 35 k-points) on 4 vCPUs (AMD EPYC), summing to 34 s.", "Together these used 14 vCPU-minutes."]}}